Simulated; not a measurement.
{"guest": "C", "face": "tetragonal WSi₂(112)", "about": "C in place of Si, from the face inwards. That bears on whether it gathers at the face of a growing film of WSi2, or is buried in it. The face was cut from the crystal with a = 3.23, c = 7.86 Å, with Si outermost. Its outer atoms shift off their symmetric places, in patterns that lie within 0.02 eV a cell of one another.", "method": "Plane-wave PAW DFT in VASP 6.6.1, with its usual datasets at 450 eV. rev-vdW-DF2 made the structures, from the proposals of the learned potential PET-MAD. RPBE, BEEF-vdW and r²SCAN+rVV10 are single points on those, with all lengths scaled to each one's own lattice. The face is an ideal one, in a small cell with no other defect, and energies are electronic unless they say otherwise. The slab is W20Si48, 10.4 Å thick with its lowest 20 atoms held, in a cell of 0.83 nm² by 24 Å. Its k-mesh is 3×2 shifted for structures and 4×4 shifted for energies, which are extrapolated from a Gaussian smearing of 0.2 eV, and have a dipole correction. The slab's runs have no spin, and each state was tested for a magnet from one start in rev-vdW-DF2. Against rev-vdW-DF2's, lengths are +0.5% in RPBE, +0.0% in BEEF-vdW, -0.6% in r²SCAN+rVV10. The guest is counted from CH4 less 2 H2, in the gas, and the atom that it replaces from solid Si, which needn't be in equilibrium with this compound.", "search": "One Si atom was replaced in each of 4 of its planes. At each site, PET-MAD relaxed 32 starts up to 1.5 Å off the site, and DFT the lowest one or two that stayed within 2.4 Å of it and left the other atoms on theirs. Any structure in which whole planes of the film had slid was set aside, even if lower, since these values are for the unfaulted film. The guest may be lower between the atoms, on top of the face, or where a neighbour has filled the site, none of which is sought here, and nor is any barrier.", "known_errors": ["Our check against measurements, mostly quoted ones, had only lone atoms in pure metals, with no halogen and only two on a lattice site. It added the interstitials' zero-point energies. For the deepest H's energy against the enthalpy of solution in the bulk, in 14 cases (H), rev-vdW-DF2 was off by a mean 0.11 eV (24% of their mean size), and by 21% in the changes between them, which met our mark. The first figure is 42% in RPBE, 52% in BEEF-vdW and 23% in r²SCAN+rVV10. For the face's state against the deepest, beside the enthalpy of segregation, in 15 cases (C, S, Si and H), rev-vdW-DF2 was off by a mean 0.29 eV (23% of their mean size), and by 56% in the changes between them, which missed our mark. The first figure is 25% in RPBE, 25% in BEEF-vdW and 30% in r²SCAN+rVV10. Those on a lattice site were off by 0.70 eV (50%) and 0.75 eV (79%), against measurements that we had marked beforehand as weak.", "In random samples, the differences between a case's states and tops moved by a mean 0.01 eV (1% of their mean size) and at most 0.10 eV, in 174 cases, with two more k-points each way in rev-vdW-DF2. Lone atoms' formation energies then moved by a mean 0.01 eV (1% of their mean size) and at most 0.14 eV, in 171 cases. The Bader charges' grid wasn't tested.", "Our DFT code, a second code with its own datasets, differed on the energies between states and tops by a mean 0.02 eV (1% of their mean size) and at most 0.14 eV, in 122 cases, and in r²SCAN+rVV10 by a mean 0.02 eV (1% of their mean size) and at most 0.15 eV, in 122 cases. It didn't repeat the formation energies.", "On lattice sites, a larger slab moved those differences in rev-vdW-DF2 by a mean 0.11 eV (13% of their mean size) and at most 0.53 eV, in 18 cases, and the formation energies by a mean 0.09 eV (5% of their mean size) and at most 0.59 eV, in 20 cases.", "Between the atoms, a larger slab moved those differences in rev-vdW-DF2 by a mean 0.08 eV (4% of their mean size) and at most 0.37 eV, in 9 cases, and the formation energies by a mean 0.05 eV (4% of their mean size) and at most 0.20 eV, in 9 cases.", "With three times the starts, on the same potential, 1 of 119 states and 1 of 15 tops were new or over 0.05 eV lower."], "sites": [{"site_under_the_outermost_atoms_Å": 0.0, "the_guest_lies": "beside or over the vacancy, rather than in it", "formation_energy_eV": {"rev-vdW-DF2": 2.81, "RPBE": 3.16, "BEEF-vdW": 2.85, "r²SCAN+rVV10": 2.95, "range": "0.35 eV, 12% of their mean size", "signs": "agree"}, "energy_over_that_at_4.4_Å_eV": {"rev-vdW-DF2": -1.61, "RPBE": -1.68, "BEEF-vdW": -1.79, "r²SCAN+rVV10": -1.95, "range": "0.34 eV, 19% of their mean size", "signs": "agree"}, "in_rev-vdW-DF2": {"move_off_the_site_Å": 1.75, "height_over_the_clean_face's_outermost_atoms_Å": -1.26, "nearest_neighbours_Å": {"Si": [1.89, 1.91, 1.93], "W": [2.36]}, "bader_charge_e": -2.19, "largest_move_of_a_film_atom_Å": 0.36, "it_and_its_neighbours_Å": "C 0.00 0.00 -1.26; Si -1.21 -1.38 -1.74; Si 1.37 -0.22 -2.56; Si -1.05 1.30 -0.30; W -1.09 1.00 -3.10"}}, {"site_under_the_outermost_atoms_Å": 0.5, "the_guest_lies": "beside or over the vacancy, rather than in it", "formation_energy_eV": {"rev-vdW-DF2": 3.1, "RPBE": 3.48, "BEEF-vdW": 3.19, "r²SCAN+rVV10": 3.41, "range": "0.38 eV, 12% of their mean size", "signs": "agree"}, "energy_over_that_at_4.4_Å_eV": {"rev-vdW-DF2": -1.32, "RPBE": -1.37, "BEEF-vdW": -1.45, "r²SCAN+rVV10": -1.49, "range": "0.17 eV, 12% of their mean size", "signs": "agree"}, "in_rev-vdW-DF2": {"move_off_the_site_Å": 0.91, "height_over_the_clean_face's_outermost_atoms_Å": -1.13, "nearest_neighbours_Å": {"Si": [1.92], "W": [2.1, 2.19, 2.2]}, "bader_charge_e": -1.45, "largest_move_of_a_film_atom_Å": 0.31, "it_and_its_neighbours_Å": "C 0.00 0.00 -1.13; Si 0.00 1.89 -1.47; W 0.00 -0.71 -3.10; W -2.16 0.39 -1.21; W 2.16 0.39 -1.21"}}, {"site_under_the_outermost_atoms_Å": 2.5, "the_guest_lies": "in the site", "formation_energy_eV": {"rev-vdW-DF2": 3.32, "RPBE": 3.76, "BEEF-vdW": 3.55, "r²SCAN+rVV10": 3.69, "range": "0.44 eV, 12% of their mean size", "signs": "agree"}, "energy_over_that_at_4.4_Å_eV": {"rev-vdW-DF2": -1.1, "RPBE": -1.09, "BEEF-vdW": -1.1, "r²SCAN+rVV10": -1.21, "range": "0.12 eV, 11% of their mean size", "signs": "agree"}, "in_rev-vdW-DF2": {"move_off_the_site_Å": 0.66, "height_over_the_clean_face's_outermost_atoms_Å": -2.87, "nearest_neighbours_Å": {"Si": [1.95, 2.04], "W": [2.23, 2.3, 2.3, 2.36]}, "bader_charge_e": -1.68, "largest_move_of_a_film_atom_Å": 1.06, "it_and_its_neighbours_Å": "C 0.00 0.00 -2.87; Si 0.04 -0.71 -1.05; Si 0.00 1.80 -3.82; W 0.00 -0.54 -5.03; W -2.22 0.56 -3.13; W 2.22 0.56 -3.13; W 0.00 1.74 -1.27"}}, {"site_under_the_outermost_atoms_Å": 4.4, "the_guest_lies": "in the site", "formation_energy_eV": {"rev-vdW-DF2": 4.42, "RPBE": 4.85, "BEEF-vdW": 4.64, "r²SCAN+rVV10": 4.89, "range": "0.47 eV, 10% of their mean size", "signs": "agree"}, "in_rev-vdW-DF2": {"move_off_the_site_Å": 0.71, "height_over_the_clean_face's_outermost_atoms_Å": -4.82, "nearest_neighbours_Å": {"Si": [2.04], "W": [2.22, 2.25, 2.31, 2.31]}, "bader_charge_e": -1.29, "largest_move_of_a_film_atom_Å": 0.27, "it_and_its_neighbours_Å": "C 0.00 0.00 -4.82; Si 0.01 1.77 -5.84; W 0.00 1.57 -3.24; W 0.00 -0.58 -6.99; W -2.23 0.52 -5.12; W 2.23 0.53 -5.12"}}], "run_times": ["rev-vdW-DF2 single points on a crystal at several volumes in VASP, 2 runs (2 to 3 atoms): 327 to 395 s each on 16 vCPUs (AMD EPYC, Intel Xeon).", "RPBE single points on a crystal at several volumes in VASP, 2 runs (2 to 3 atoms): 23 to 76 s each on 16 vCPUs (AMD EPYC, Intel Xeon).", "BEEF-vdW single points on a crystal at several volumes in VASP, 2 runs (2 to 3 atoms): 395 to 552 s each on 16 vCPUs (AMD EPYC).", "r²SCAN+rVV10 single points on a crystal at several volumes in VASP, 2 runs (2 to 3 atoms): 250 to 367 s each on 16 vCPUs (AMD EPYC).", "a search with the learned potential PET-MAD, 5 runs (68 atoms): 56 to 108 s each on 16 vCPUs (AMD EPYC, Intel Xeon).", "rev-vdW-DF2 relaxation of a slab in VASP, with the learned potential PET-MAD choosing the steps, 8 runs (68 atoms): 608 to 992 s each on 16 vCPUs (AMD EPYC).", "rev-vdW-DF2 single point on a slab in VASP, with Bader's charges by critic2, 6 runs (68 atoms): 495 to 825 s each on 16 vCPUs (AMD EPYC, Intel Xeon).", "RPBE, BEEF-vdW and r²SCAN+rVV10 single points on a slab in VASP, 5 runs (68 atoms): 2,668 to 3,334 s each on 16 vCPUs (AMD EPYC, Intel Xeon).", "rev-vdW-DF2 test for spin in VASP, 5 runs (68 atoms): 960 to 1,139 s each on 16 vCPUs (AMD EPYC, Intel Xeon).", "rev-vdW-DF2 relaxation of a molecule, and its single points in four functionals, in VASP, 2 runs (2 to 5 atoms): 132 to 153 s each on 16 vCPUs (AMD EPYC)."]}